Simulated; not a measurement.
{"formula": "NiMn2O4", "space_group": "Imma", "property": "quasiparticle band gap", "method": {"name": "G₀W₀ from r²SCAN, without phonons or spin–orbit coupling, but for the values that name the coupling", "program": "VASP 6.6.1", "known_error": "In our tests on 16 magnetic insulators of 3d metals, G₀W₀ from r²SCAN missed the measured gap, mostly an optical one, by 0.35 eV on average and by 1.1 at worst, and was usually too narrow."}, "notes": ["The least direct gap is taken within one spin.", "VASP gives the quasiparticle levels, in the ground state's magnetic order, and our own scripts extrapolate them in k-points and basis and interpolate them between k-points.", "Coordinates of k are in the reciprocal axes of the conventional cell.", "The remaining notes are on the crystal's structure and ground state.", "r²SCAN+U can choose the wrong magnetic order, or give one to a crystal that really has none."], "caution": "Some of these results are doubtful; see the notes after them.", "structure": {"cell": {"a": 5.885, "b": 5.921, "c": 8.516}, "sites": [["Ni", "4a", 0, 0, 0], ["Mn", "4c", 0.25, 0.25, 0.25], ["Mn", "4e", 0, 0.25, 0.6149], ["O", "8h", 0, 0.0324, 0.2468], ["O", "8i", 0.2329, 0.25, 0.027]], "relaxed_in": "r²SCAN+U (U = 2.4 eV on Ni and 1.7 eV on Mn)", "starting_structure": "a calculated one from the Materials Project"}, "values": {"band_gap_eV": 1.07, "gap_type": "indirect, but nearly direct", "valence_top_at": "near k = (0, 0, 0.78)", "conduction_bottom_at": "near k = (0.37, 0.49, 0)", "least_direct_gap_eV": 1.2, "least_direct_gap_at": "near k = (0.39, 0.39, 0)", "numerical_error_eV": 0.13, "band_gap_with_spin_orbit_eV": 1.08, "band_gap_in_r²SCAN_eV": 0.48, "distance_between_the_two_spins'_valence_tops_eV": 0.23, "distance_between_the_two_spins'_conduction_bottoms_eV": 0.68, "quasiparticle_weight_at_valence_top": 0.64, "quasiparticle_weight_at_conduction_bottom": 0.66}, "ground_state": {"method": "r²SCAN+U", "program": "our DFT code", "energy_above_hull_meV_per_atom": 17, "band_gap_eV": 0.55, "magnetic_order": "ferrimagnetic"}, "notes_on_the_results": {"notes": ["The d orbitals of Mn and Ni are filled as in the ground state, but neither r²SCAN nor G₀W₀ has a U.", "Both edges belong to the majority spin.", "In r²SCAN+U the valence-band top lies elsewhere, at Γ.", "The valence top of the majority spin lies 0.23 eV above the other spin's, and the conduction bottom of the majority spin lies 0.68 eV below the other spin's. The two bottoms lie 1.31 eV apart in r²SCAN+U and 0.53 eV apart in r²SCAN.", "By their charge within the atoms' spheres, at the nearest k-points that were calculated, the states at the top are 41% Ni d, 31% Mn d and 19% O p, and those at the bottom 58% Mn d and 20% O p. Those at the other spin's bottom are 81% Mn d. In these runs r²SCAN's own gap is 0.48 eV. The electrons' permittivity ε∞, in the RPA on r²SCAN's orbitals, is 9.1 on the finest mesh. The quasiparticles' weights Z are 0.64 at the top and 0.66 at the bottom.", "Convergence: meshes of 8 and 16 k-points, with the screening and the empty bands cut off at 100 eV, put the two edge states 1.19 eV apart. Extrapolating the mesh changes that by +0.01 eV, and extrapolating the basis by −0.13 eV. These steps are numerical, and only their sum is G₀W₀'s gap. The basis's effect was found on a coarse mesh, with cutoffs of up to 370 eV, and carried to these states by a fit on their orbitals. The gap's numerical error is about ±0.13 eV, mostly from interpolating between the mesh's k-points. The error of the conduction bottoms' distance is about ±0.10 eV.", "With spin–orbit coupling and the spins along c, the gap is 1.08 eV and the two spins' conduction bottoms lie 0.69 eV apart. The shifts are those of like states in self-consistent r²SCAN+U, at the edges' k-points and others near them in energy. That run has a U of 4 eV, starts from the collinear filling of the d orbitals, and tries no other.", "The remaining notes are on the crystal's structure and ground state.", "The crystal lies 17 meV per atom above another structure of this formula, one built by analogy with a form of NiAl₂O₄, in space group P4_122."]}, "run_times": {"this_property": ["Our DFT code, r²SCAN+U single point with band energies (14 atoms, 245 k-points, bands at 3 k-points, spin-polarised): 11 s on 16 vCPUs (Intel Xeon)."]}}